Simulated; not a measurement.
{"formula": "CsAlCl4", "space_group": "Pnma", "property": "spin–orbit splittings at the band edges", "method": {"name": "r²SCAN with spin–orbit coupling", "program": "dft", "known_error": "In our tests on 11 semiconductors with no atom heavier than tellurium, r²SCAN's split-off energies were typically 5% under the measured ones (in Carrier and Wei, arXiv:cond-mat/0403409), while its gaps are usually too narrow, and its spin splittings have had only one test against measurement (Sakano et al., arXiv:1205.3005)."}, "notes": ["The bands, and so the gap, were made self-consistent with spin–orbit coupling, with no atom moved.", "The crystal has an inversion, which with time reversal keeps every level twofold, so no band's spins are split.", "The remaining notes are on the crystal's structure and ground state.", "The gap of a halide in r²SCAN+rVV10 is typically 25 to 35% too narrow, by our tests."], "values": {"r²SCAN_gap_without_the_coupling_eV": 6.33, "r²SCAN_gap_with_the_coupling_eV": 6.32, "valence_top_at": "Γ", "conduction_bottom_at": "Γ", "valence_spin_splitting_meV": 0, "valence_spin_splitting_coefficient_α_eV_Å": 0, "conduction_spin_splitting_meV": 0, "conduction_spin_splitting_coefficient_α_eV_Å": 0}, "structure": {"cell": {"a": 11.567, "b": 6.985, "c": 9.224}, "sites": [["Cs", "4c", 0.1799, 0.25, 0.1698], ["Al", "4c", 0.0736, 0.25, 0.6935], ["Cl", "4c", 0.2226, 0.25, 0.5555], ["Cl", "4c", 0.4148, 0.25, 0.9251], ["Cl", "8d", 0.0832, 0.0032, 0.8316]], "relaxed_in": "r²SCAN+rVV10", "starting_structure": "a measured one from the Crystallography Open Database"}, "ground_state": {"method": "r²SCAN+rVV10", "program": "dft", "energy_above_hull_meV_per_atom": 0, "magnetic_order": "none"}, "notes_on_the_results": {"notes": ["Without the coupling, neither edge is a threefold level that lies clear of the other bands, so no split-off energy is given."]}, "run_times": {"this_property": ["r²SCAN single point (24 atoms, 18 k-points): 14 s on 4 vCPUs (AMD EPYC).", "r²SCAN single point (24 atoms, 48 k-points): 9 s on 16 vCPUs (AMD EPYC).", "r²SCAN single point with band energies (24 atoms, 18 k-points, bands at 44 k-points): 17 s on 16 vCPUs (AMD EPYC).", "r²SCAN single point with band energies (24 atoms, 18 k-points, bands at 4 k-points): 12 s on 4 vCPUs (AMD EPYC).", "r²SCAN+SOC single point with band energies (24 atoms, 18 k-points, with a search for the band edges over many further k-points): 33 s on 16 vCPUs (AMD EPYC).", "Together these used 17 vCPU-minutes."]}}